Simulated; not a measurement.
{"formula": "RbSrFeBr5", "space_group": "C2/c", "property": "magnetic ground state among collinear orders", "method": {"name": "r²SCAN+U+rVV10 (U = 2.5 eV on Fe)", "program": "dft", "known_error": "On oxides and halides with a U in our tests, it told rightly whether a magnet has a net moment or is an antiferromagnet in 158 of 184, missed measured ordered moments by 0.3 μB on average, and gave an order to 10 of 11 that really have none. Its competing phases and elements may have used any of our builds. Put on one zero, their energies agreed within 0.13 meV per atom in nine of ten, but about one magnetic run in fifty ended in another state."}, "notes": ["The moments are spins alone, and a site's is that within a sphere whose radius is about 0.4 of its atom's shortest bond.", "A label such as Br2 counts that element's sites, in the structure's order.", "In our tests on five chlorides and bromides, the gap in r²SCAN with a U was up to 1.5 eV too narrow."], "caution": "Some of these results are doubtful; see the notes after them.", "values": {"magnetic_order": "antiferromagnetic", "kind_of_order_is_decided_in_this_method": false, "net_moment_μB_per_formula_unit": 0.0, "site_moments_μB": {"Fe": [3.57, -3.57], "Br2": [0.03, -0.03]}, "list_of_orders": [{"order": "the ground state's order (spins opposed in none of the Fe–Fe pairs at 5.81 Å and all at 7.01 Å)", "energy_meV_per_magnetic_atom": -0.3}, {"order": "spins opposed in all of the Fe–Fe pairs at 5.81 Å and none at 7.01 Å", "energy_meV_per_magnetic_atom": -0.3}, {"order": "spins opposed in half of the Fe–Fe pairs at 5.81 Å and half at 7.01 Å", "energy_meV_per_magnetic_atom": -0.3}, {"order": "spins opposed in half of the Fe–Fe pairs at 5.81 Å and none at 7.01 Å", "energy_meV_per_magnetic_atom": -0.2}, {"order": "parallel spins", "energy_meV_per_magnetic_atom": 0}]}, "structure": {"cell": {"a": 9.471, "b": 12.898, "c": 10.378, "beta": 112.28}, "sites": [["Rb", "4e", 0, 0.3571, 0.25], ["Sr", "4a", 0, 0, 0], ["Fe", "4e", 0, 0.6827, 0.25], ["Br", "4e", 0, 0.1018, 0.25], ["Br", "8f", 0.1265, 0.2118, 0.6275], ["Br", "8f", 0.17, 0.4269, 0.9442]], "relaxed_in": "r²SCAN+U+rVV10 (U = 2.5 eV on Fe)", "starting_structure": "a calculated one from the Alexandria database"}, "ground_state": {"method": "r²SCAN+U+rVV10", "program": "dft", "energy_above_hull_meV_per_atom": 79}, "notes_on_the_results": {"notes": ["By their coarse meshes of k-points, the list's energies can be several meV off.", "The lowest orders that were compared lie within 1 meV per magnetic atom of each other, so in this method the crystal would order only below about 10 K, if at all, unless other pairs of spins couple more strongly.", "The magnetic order is undecided, since the lowest states are too close to rank with confidence. One of them has a net moment of 4.0 μB per formula unit, and the values are for another. Spins are parallel out to 5.81 Å, and opposed in all of the Fe–Fe pairs at 7.01 Å and in all at 8.00 Å. The spins form alternating (1 0 −1) layers, 4.1 Å apart.", "This is the lowest state found from ten collinear starts. The list's distances and energies, per Fe, are from rougher runs with fewer k-points, on the structure relaxed from parallel spins. With the full k-points, and relaxed only where that promised a gain, this state lies 0.3 meV per Fe below parallel spins. Relaxing this order promised next to no gain, so its structure is the one to which the parallel start relaxed. In the rougher runs, an opposed order at −0.2 meV per Fe has a gap in r²SCAN+U+rVV10 that is 0.05 eV wider than parallel spins'. The list leaves out further states, from −0.2 up.", "The electrons with a U may settle in several states, and this is the lowest that a search found in this cell."]}}